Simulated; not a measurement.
{"what": "The least recoil energy that knocks AlF₂ off a surface, as in sputtering and in the ion step of plasma atomic layer etching", "surface": "fluorinated α-Al₂O₃(0001), with 15.3 bridging F per nm², then modified (O replaced by 2 F: 2 in the cell, or 1.5 per nm²)", "kick": "It's given to the group AlF₂, led by its Al, along the outward normal. All its atoms get the same velocity, whereas a real collision usually hits one. Of a recoil of the Al alone, only 42% would be the motion of the group as a whole, so its threshold could be quite different.", "series": "Other records change the material, its ending, the modifier, its coverage, the kicked atoms or the angle.", "method": "Born–Oppenheimer molecular dynamics in plane-wave PAW DFT, with r²SCAN in VASP, a cutoff of 400 eV and no dipole correction. It has Γ alone, Gaussian smearing of 0.08 eV, whose free energy it follows, and the PAW files Al, F and O.", "search": "The kicked atoms are given one common velocity, and the rest start still, at 0 K. Velocity Verlet moves them on VASP's forces, with no thermostat and a time step that keeps each move under about 0.1 Å. As bonds stretch, the electrons are solved again from spin-polarised starts, and a lower state is taken. A trial near the threshold then goes back to about where that state became the lower. The energy that it still gains is added to the outward motion of the kicked atoms and their ligands. A trial ends once the leading atom has turned back, or has come clear, with whatever it carries, by 2.5 Å more than the covalent radii's sum and at least 4 Å, or by 0.8 Å less once it's over the whole slab and pulled by under 0.2 eV/Å. One that does neither in 1.6 ps or 700 steps, or that nears the slab's next image, counts as not leaving. One that is clear counts as leaving if it has energy to spare. That is its kinetic energy along the normal, less the binding that remains and the numerical drift of the total energy, of which a hot molecule, or one with atoms that weren't kicked, is charged only its rise's share. The binding comes from the slab and the fragment calculated apart, each neutral and as it stands. Kicks are tried until one that takes it off and one that doesn't lie within 6%. That assumes that a stronger kick never does less, which can fail where the atom runs into others or can take them with it. Where that seemed likely, a weaker kick was tried too.", "limits": "This is one site and one direction, and counts only the first flight. What leaves is taken to be neutral, and the electrons stay in their lowest state that was found. Their total spin is free to change, which a real flight may be too quick for, and would then cost more. There are no vibrations, which would spread the threshold, and no spin–orbit coupling, which would lower it for a heavy open-shell atom. It isn't the ion energy at which sputtering begins, since an ion passes on only part of its energy, and that has to be turned outwards.", "check_against_measurements": "Three thresholds in r²SCAN were checked against electron-beam damage. A threshold's largest part is the energy to free an atom, which was checked by 24 elements' cohesive energies, without zero-point or spin–orbit terms. In r²SCAN those are a mean of 0.36 eV (6%) off, and the differences between elements 0.51 eV (25%), of which 94% have the right sign. The three thresholds meet the marks that were set beforehand, and those differences miss theirs, of 20%. Neither check has a surface of this sort, so it's unchecked.", "slab": "Al₄₂F₄₆O₄₀, over 137 Å². The slab was cut from the bulk crystal, with 4 Al–O₃–Al layers, of which the lowest is held. Each outer Al and its three O were replaced by three F. Its back has the same ending, which is held too. The modified layer is the lowest, in r²SCAN+rVV10 in our DFT code, of those that learned potentials proposed after 4,800 trial structures. A plasma leaves a layer that is less ordered, and often thicker. Its lattice is r²SCAN+rVV10's, from our DFT code. Its free atoms were relaxed in r²SCAN in VASP, to a largest force of 0.03 eV/Å.", "threshold_in_r²SCAN": {"eV": 11.2, "between_eV": [10.82, 11.42], "found": "where the spare energy vanishes, by interpolation", "the_Al_leaves_just_above_it_as": "AlF₂", "ratio_to_the_frozen_removal_energy": 1.3}, "doubts": ["Some of these results are doubtful; see the notes after them."], "the_kicked_atoms": {"about": "In r²SCAN, before the kick. Bonds are judged by distance, up to 1.25 times the covalent radii's sum, but none is counted between a compound's cations, and only one for an H on a non-metal. Bader's charges scatter by about 0.1 e between like atoms.", "kicked_mass_Da": 65.0, "depth_of_the_Al_under_the_highest_atom_Å": 1.1, "bonds_to_the_rest_Å": {"Al–F": [1.79, 1.82, 2.0]}, "bonds_within_the_group_Å": {"Al–F": [1.66, 1.66]}, "Bader_charges_e": {"the_kicked_Al": 2.53, "the_whole_group": 0.85, "mean_of_the_atoms_that_hold_it": {"F": -0.86}}, "the_slab's_gap_on_these_k_points_eV": 6.67}, "frozen_removal_energy": {"about": "The energy to take the kicked atoms far away with every atom frozen, theirs and the slab's, as single points on the r²SCAN structure. The slab and the free atoms are each neutral, and each the lowest that a few starting spins led to. The other methods start from r²SCAN's electronic states, and only rVV10 has long-range dispersion. Nothing relaxes, so it's more than a desorption energy.", "eV": {"r²SCAN": 8.58, "r²SCAN+rVV10": 8.76, "PBEsol": 8.01, "RPBE": 7.17, "HSE06": 8.92}, "the_methods": "agree that it costs energy", "spread_eV": 1.75, "spread_%_of_r²SCAN's": 20.4, "moments_in_r²SCAN_μB": {"free AlF₂": 1, "the slab that is left": 1.0}}, "trials_in_r²SCAN": [{"kick_eV": 10.82, "outcome": "AlF₂ comes clear, but would fall back", "after_fs": 110, "steps_calculated": 54, "highest_rise_of_the_group's_centre_Å": 3.63, "kinetic_energy_along_the_normal_eV": 1.37, "binding_that_remains_eV": 1.81, "spare_eV": -0.51, "gained_by_changes_of_spin_state_eV": 0.03, "drift_of_the_total_energy_%_of_the_kick": 0.6}, {"kick_eV": 11.42, "outcome": "AlF₂ leaves", "after_fs": 99, "steps_calculated": 55, "highest_rise_of_the_group's_centre_Å": 3.64, "kinetic_energy_along_the_normal_eV": 2.09, "binding_that_remains_eV": 1.66, "spare_eV": 0.37, "gained_by_changes_of_spin_state_eV": 0.03, "drift_of_the_total_energy_%_of_the_kick": 0.6}, {"kick_eV": 12.32, "outcome": "AlF₂ leaves", "after_fs": 89, "steps_calculated": 46, "highest_rise_of_the_group's_centre_Å": 3.66, "kinetic_energy_along_the_normal_eV": 3.19, "binding_that_remains_eV": 1.55, "spare_eV": 1.57, "gained_by_changes_of_spin_state_eV": 0.03, "drift_of_the_total_energy_%_of_the_kick": 0.5}], "the_slowest_flight_that_left": {"about": "In r²SCAN, after the kick of 11.42 eV. The rise, the kinetic energy and the pull are along the normal, for the centre of mass of the kicked atoms with any ligands that hung on them, less any that have broken away. Their moment is that within the PAW spheres, which hold only part of it.", "columns": ["fs", "rise_Å", "kinetic_energy_eV", "the_cell's_potential_energy_eV", "pull_back_eV_per_Å", "moment_μB"], "rows": [[9.11, 0.52, 10.02, 1.35, 4.26, 0.0], [19.09, 1.03, 7.76, 3.27, 4.33, 0.0], [30.23, 1.53, 5.82, 4.79, 3.48, 0.0], [43.05, 2.02, 4.34, 5.96, 2.63, 0.0], [57.64, 2.51, 3.25, 6.96, 1.9, 0.0], [76.83, 3.06, 2.47, 7.99, 1.12, 0.0], [94.11, 3.51, 2.15, 8.62, 0.53, 0.09]], "hardest_pull_eV_per_Å": 4.51, "at_a_rise_of_Å": 0.86, "as_AlF₂_comes_clear": {"angle_from_the_normal_deg": 8, "kinetic_energy_of_its_sideways_motion_eV": 0.04, "kinetic_energy_of_its_rotation_and_vibration_eV": 0.26, "kinetic_energy_of_the_slab_eV": 0.39, "largest_move_of_an_atom_of_the_slab_Å": 1.16}}, "tests_of_the_method": {"The frozen removal energy in r²SCAN on a shifted 2×2 mesh": {"eV": 8.58, "difference_eV": 0.0, "difference_%": 0.0}}, "structure": {"about": "In Å, with atoms counted from 0.", "cell": [[12.576, 0.0, 0.0], [-6.288, 10.891, 0.0], [0.0, 0.0, 22.8]], "symbols": ["F", "F", "F", "F", "F", "F", "F", "F", "F", "F", "F", "F", "F", "F", "F", "F", "F", "F", "F", "F", "F", "Al", "Al", "Al", "Al", "Al", "Al", "Al", "Al", "Al", "Al", "Al", "Al", "Al", "Al", "O", "O", "O", "O", "O", "O", "O", "O", "O", "O", "O", "O", "O", "O", "O", "O", "O", "O", "O", "O", "O", "Al", "Al", "Al", "Al", "Al", "Al", "Al", "Al", "Al", "Al", "Al", "Al", "Al", "Al", "O", "O", "O", "O", "O", "O", "O", "O", "O", "O", "O", "O", "O", "O", "O", "O", "O", "Al", "Al", "Al", "Al", "Al", "Al", "Al", "Al", "Al", "Al", "Al", "Al", "Al", "Al", "F", "F", "F", "F", "F", "F", "F", "F", "F", "F", "F", "F", "F", "F", "F", "F", "F", "F", "F", "F", "F", "O", "F", "F", "F", "O", "F"], "positions": [[10.91, 0.64, 2.0], [2.077, 10.684, 2.0], [-0.618, 2.905, 2.0], [9.472, 2.679, 2.0], [0.489, 5.791, 2.0], [-2.563, 5.307, 2.0], [4.082, 8.903, 2.0], [4.981, 4.235, 2.0], [-1.516, 7.573, 2.0], [-4.002, 7.347, 2.0], [5.521, 6.863, 2.0], [2.975, 6.017, 2.0], [6.568, 9.129, 2.0], [-0.409, 10.459, 2.0], [1.928, 3.751, 2.0], [-3.462, 9.975, 2.0], [7.466, 4.461, 2.0], [6.419, 2.195, 2.001], [1.03, 8.419, 2.001], [3.873, 1.349, 2.001], [1.388, 1.123, 2.001], [3.594, 10.373, 2.824], [4.492, 5.705, 2.824], [0.001, 7.261, 2.824], [-4.49, 8.817, 2.824], [8.984, 4.149, 2.824], [5.391, 1.038, 2.824], [0.899, 2.593, 2.824], [10.778, 2.067, 3.149], [-2.687, 6.745, 3.148], [5.387, 8.311, 3.138], [1.796, 5.19, 3.147], [0.898, 9.858, 3.145], [2.697, 0.509, 3.144], [6.298, 3.623, 3.164], [4.22, 7.149, 4.064], [2.275, 2.093, 4.06], [7.892, 3.199, 4.075], [6.963, 7.87, 4.056], [9.606, 0.93, 4.071], [4.271, 0.093, 4.072], [-0.21, 1.634, 4.068], [-4.769, 10.258, 4.067], [-1.106, 6.297, 4.061], [2.489, 9.405, 4.052], [0.636, 4.033, 4.07], [-0.277, 8.699, 4.064], [5.104, 2.503, 4.076], [10.39, 3.672, 4.058], [4.985, 9.891, 4.062], [5.892, 5.225, 4.097], [6.776, 0.547, 4.033], [-3.106, 8.337, 4.07], [1.393, 6.777, 4.061], [8.708, 5.593, 4.065], [3.396, 4.74, 4.072], [8.06, 1.527, 4.922], [-0.877, 4.675, 4.889], [2.682, 7.795, 4.886], [3.551, 3.075, 4.849], [-1.787, 9.355, 4.889], [0.0, 0.001, 4.888], [7.207, 6.279, 4.855], [9.051, 4.104, 5.373], [-0.003, 7.271, 5.427], [5.441, 1.062, 5.458], [0.891, 2.588, 5.438], [4.488, 5.764, 5.378], [3.601, 10.373, 5.43], [-4.479, 8.824, 5.436], [0.217, 5.627, 6.235], [-2.285, 5.144, 6.229], [1.125, 0.96, 6.249], [6.57, 9.435, 6.248], [2.982, 6.331, 6.228], [9.199, 2.556, 6.275], [-1.529, 7.885, 6.239], [5.816, 6.637, 6.266], [11.203, 0.48, 6.244], [-0.689, 10.284, 6.235], [3.921, 1.724, 6.286], [-0.619, 3.222, 6.251], [3.827, 8.722, 6.235], [1.317, 8.259, 6.237], [8.396, 0.084, 6.236], [-3.182, 9.826, 6.248], [8.27, 7.16, 6.234], [10.751, 2.062, 7.193], [1.806, 5.184, 7.145], [-2.711, 6.733, 7.15], [2.702, 0.52, 7.181], [5.399, 8.29, 7.179], [0.922, 9.889, 7.168], [6.346, 3.47, 9.697], [3.643, 3.092, 7.538], [-0.892, 4.661, 7.484], [2.696, 7.786, 7.48], [-1.783, 9.326, 7.485], [7.987, 1.671, 7.487], [-0.001, -0.002, 7.486], [7.116, 6.149, 7.55], [3.146, 4.608, 8.265], [-1.908, 3.512, 8.331], [0.641, 4.352, 8.298], [-2.838, 8.164, 8.297], [2.553, 1.959, 8.318], [1.675, 6.613, 8.297], [-1.4, 6.13, 8.302], [-4.772, 10.58, 8.317], [9.546, 1.258, 8.29], [4.215, 7.451, 8.304], [5.269, 9.721, 8.317], [-0.266, 9.019, 8.303], [7.044, 0.415, 8.299], [-2.282, 10.801, 8.313], [-0.504, 1.456, 8.325], [2.216, 9.245, 8.315], [6.693, 7.662, 8.322], [4.982, 2.9, 8.629], [8.685, 5.844, 8.265], [6.189, 4.978, 8.39], [7.68, 3.026, 8.582], [2.241, 3.585, 6.232], [7.554, 4.812, 6.184], [6.343, 2.055, 10.569], [6.48, 4.698, 10.798], [6.765, 1.957, 6.193], [4.643, 4.13, 6.216]], "held_atoms": [0, 1, 2, 3, 4, 5, 6, 7, 8, 9, 10, 11, 12, 13, 14, 15, 16, 17, 18, 19, 20, 21, 22, 23, 24, 25, 26, 27], "kicked_atoms": [93, 124, 125], "direction_of_the_kick": [0, 0, 1], "moves_of_over_0.2_Å_by_the_end_of_the_trial_at_11.42_eV": {"Al 56": [0.05, 0.04, 0.25], "Al 93": [0.18, -0.29, 4.05], "Al 94": [0.3, -0.12, 0.42], "Al 98": [-0.24, 0.27, 0.61], "F 117": [0.1, 0.18, -0.05], "F 118": [-0.16, -0.23, 0.68], "F 120": [0.03, 0.35, 0.54], "F 121": [-0.08, -0.49, 1.05], "F 124": [-0.03, -0.42, 3.71], "F 125": [-0.02, 0.12, 3.0], "O 126": [-0.01, 0.02, 0.31]}}, "notes_on_the_results": {"doubts": ["At 10.82 eV much binding remained where the trajectory stopped, 1.81 eV (17% of the kick). That usually means that the fragment still shares charge with the slab, which r²SCAN exaggerates. Any further loss to the slab is neglected."]}, "run_times": ["r²SCAN relaxation in VASP (128 atoms): 428 s on 32 vCPUs (AMD EPYC).", "single point in VASP (r²SCAN), 7 runs (125 to 128 atoms): 120 to 2,398 s each on 32 vCPUs (AMD EPYC, Intel Xeon).", "single points of a free atom or molecule in VASP, in several spin states (r²SCAN), 4 runs (3 atoms): 44 to 101 s each on 16 vCPUs (AMD EPYC, Intel Xeon).", "a leg of a r²SCAN trajectory in VASP, 7 runs (128 atoms): 711 to 7,001 s each on 32 vCPUs (AMD EPYC).", "single points in VASP (r²SCAN, r²SCAN+rVV10, PBEsol, RPBE), 2 runs (125 to 128 atoms): 126 to 1,106 s each on 32 vCPUs (AMD EPYC, Intel Xeon).", "single points of a free atom or molecule in VASP, in several spin states (r²SCAN, r²SCAN+rVV10, PBEsol, RPBE) (3 atoms): 66 s on 16 vCPUs (AMD EPYC).", "r²SCAN single point in VASP, with Bader's charges by critic2 (128 atoms): 203 s on 32 vCPUs (Intel Xeon).", "single points in VASP (r²SCAN, HSE06), 2 runs (125 to 128 atoms): 567 to 2,833 s each on 32 vCPUs (AMD EPYC, Intel Xeon).", "single points of a free atom or molecule in VASP, in several spin states (r²SCAN, HSE06) (3 atoms): 55 s on 16 vCPUs (Intel Xeon)."]}